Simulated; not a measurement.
{"formula": "CsSr2IO6", "space_group": "R3", "property": "refractive index and optical absorption", "method": {"name": "r²SCAN by independent particles, moved to HSE06's gap, without excitons, local fields, phonons or spin–orbit coupling", "program": "dft", "known_error": "In our tests on 54 crystals with direct gaps over 1.2 eV, it missed the refractive index measured below the gap by 3% on average, while Abbe numbers were about a quarter too high, and absorption near the edge was often only half the measured."}, "notes": ["If p, d or f levels of I form a band edge, spin–orbit coupling mixes them, which can brighten a weak or forbidden transition, though not one that parity forbids.", "The remaining notes are on the crystal's structure and ground state.", "The gap in r²SCAN is typically 20 to 30% too narrow, by our tests."], "values": {"refractive_index_at_long_wavelengths": 1.75, "electronic_permittivity": 3.06, "refractive_index_at_589_nm": 1.77, "refractive_index_at_589_nm_by_polarisation": {"across c": 1.78, "along c": 1.76}, "birefringence_at_long_wavelengths": 0.014, "birefringence_at_589_nm": 0.015, "abbe_number": 44, "onset_of_direct_absorption_at_1_per_μm_eV": 4.88, "onset_above_band_gap_eV": 0.59, "onset_of_direct_absorption_at_10_per_μm_eV": 5.62, "direct_absorption_at_589_nm_per_μm": 0, "efficiency_of_an_ideal_solar_cell_0.5_μm_thick_by_direct_absorption_percent": 0.0}, "structure": {"cell": {"a": 6.115, "c": 16.694}, "sites": [["Cs", "3a", 0, 0, 0], ["Sr", "3a", 0, 0, 0.2175], ["Sr", "3a", 0, 0, 0.7473], ["I", "3a", 0, 0, 0.5495], ["O", "9b", 0.042, 0.2782, 0.4877], ["O", "9b", 0.1337, 0.7399, 0.2862]], "relaxed_in": "r²SCAN", "starting_structure": "a calculated one from the Alexandria database"}, "ground_state": {"method": "r²SCAN", "program": "dft", "energy_above_hull_meV_per_atom": 69, "magnetic_order": "none"}, "notes_on_the_results": {"notes": ["Every transition is moved up by 1.13 eV, which makes the least direct gap 4.31 eV, as in HSE06. That is also its band gap, to within 0.02 eV.", "The transition across r²SCAN's least direct gap, at Γ, is weak: its Kane energy 2|p|²/m is 0.02 eV, as a mean over polarisations (0.00 across c and 0.05 along c). The first transition at that point whose mean Kane energy is 1 eV or more lies 1.08 eV higher.", "Direct absorption that is under 1 per μm, but can still matter in a thick piece, begins at the least direct gap of 4.31 eV.", "The polarisations' onsets lie close together: their spread, from where one reaches 1 per μm to where all do, is 0.01 eV.", "Up to 11 eV, the mean ε₂, smoothed by 0.1 eV, has peaks of 1.9 at 6.0 eV and 7.8 at 10.5 eV.", "The onsets share the error of HSE06's gap. In our tests on crystals other than halides to which it gave 4 to 6 eV, HSE06 missed 14 measured band gaps by 0.4 eV on average, nearly always too narrow, and 28 edges of absorption by as much, either way."]}, "run_times": {"this_property": ["HSE06 single point with band energies (10 atoms, 3×3×3 k-mesh, bands at 3 k-points): 8 s on 16 vCPUs (AMD EPYC).", "r²SCAN single point with independent-particle optics (10 atoms, 98 k-points, 88 bands, k·p interpolation between the k-points): 54 s on 4 vCPUs (Intel Xeon).", "r²SCAN single point with independent-particle optics (10 atoms, 98 k-points, 1 k-point for the optics, 28 empty bands): 24 s on 4 vCPUs (Intel Xeon).", "Together these used 7.3 vCPU-minutes."]}}